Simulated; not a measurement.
{"formula": "KTaSBr4", "space_group": "C2", "property": "relaxed structure and formation energy", "method": {"name": "r²SCAN+rVV10", "program": "dft"}, "notes": ["The values with spin–orbit coupling rest on a further run, with no atom moved. All the others leave it out.", "The hull is built from a list of measured and predicted phases of these elements, in the same method. Most of those were relaxed by a learned potential and then loosely by DFT, which in a few left the potential's cell as it was.", "In our tests the cohesive energies of 22 transition metals missed by 0.4 eV per atom on average, and a compound carries its elements' errors in proportion.", "A label such as Br1 counts that element's sites, in the structure's order.", "The formation energy is relative to bcc K, bcc Ta, orthorhombic S₈ and solid Br₂.", "Our list of phases has no other structure of this formula, so none was compared.", "The gap of a halide in r²SCAN+rVV10 is typically 25 to 35% too narrow, by our tests."], "structure": {"cell": {"a": 12.18, "b": 4.993, "c": 7.252, "beta": 109.35}, "sites": [["K", "2a", 0, 0, 0], ["Ta", "2b", 0, 0.5766, 0.5], ["S", "2b", 0, 0.011, 0.5], ["Br", "4c", 0.146, 0.4948, 0.3262], ["Br", "4c", 0.1594, 0.4928, 0.8239]], "relaxed_in": "r²SCAN+rVV10", "before_relaxation": {"source": "a calculated one, made by putting other elements into a structure from the Materials Project or the Crystallography Open Database and relaxing it with the learned potential PET-OMat", "space_group": "C2", "cell": {"a": 14.23, "b": 5.055, "c": 7.419, "beta": 106.19}, "sites": [["K", "2a", 0, 0, 0], ["Ta", "2b", 0, 0.5806, 0.5], ["S", "2b", 0, 0.0124, 0.5], ["Br", "4c", 0.1244, 0.497, 0.3154], ["Br", "4c", 0.1359, 0.4976, 0.8022]]}}, "values": {"formation_energy_eV_per_atom": -1.311, "energy_above_hull_meV_per_atom": 24, "cohesive_energy_eV_per_atom": 3.92, "band_gap_eV": 2.17, "gap_is_direct": false, "least_direct_gap_eV": 2.31, "density_g_per_cm3": 4.56, "volume_Å3_per_atom": 29.72, "magnetic_order": "none", "formation_energy_with_spin_orbit_eV_per_atom": -1.307, "band_gap_with_spin_orbit_eV": 2.11, "least_direct_gap_with_spin_orbit_eV": 2.27, "dimensions_of_bonding": 3, "is_polar": true, "nearest_neighbours_Å": {"Ta–S": 2.17, "Ta–Br": 2.53, "K–Br": 3.47}, "neighbours": {"K": "10 Br at 3.47 to 3.92 Å and 2 S at 3.63 Å [KBr₁₀S₂ cuboctahedron]", "Ta": "2 S at 2.17 and 2.82 Å and 4 Br (2 at 2.53 and 2 at 2.54 Å) [TaS₂Br₄ octahedron, uneven bonds, angles 81 to 99°]", "S": "2 Ta at 2.17 and 2.82 Å (180° apart) and 2 K at 3.63 Å", "Br1": "1 Ta at 2.53 Å and 2 K at 3.47 and 3.51 Å", "Br2": "1 Ta at 2.54 Å and 3 K (1 at 3.62, 1 at 3.67 and 1 at 3.92 Å)"}, "lowest_mixture_of_other_formulas": [{"formula": "KTaBr6", "space_group": "C2/c", "share_of_atoms": 0.686, "formation_energy_eV_per_atom": -1.304, "structure_is_by_analogy": true}, {"formula": "KBr", "space_group": "Fm-3m", "share_of_atoms": 0.114, "formation_energy_eV_per_atom": -1.979, "structure_is_from": "the Materials Project"}, {"formula": "TaS3", "space_group": "P2_1/m", "share_of_atoms": 0.114, "formation_energy_eV_per_atom": -0.964, "structure_is_from": "the Materials Project"}, {"formula": "TaS2", "space_group": "P6_3/mmc", "share_of_atoms": 0.086, "formation_energy_eV_per_atom": -1.209, "structure_is_from": "the Materials Project"}], "energy_above_that_mixture_meV_per_atom": 24}, "notes_on_the_results": {"notes": ["DFT reaches this structure both by itself and after a learned potential has taken the relaxation's first steps. No distortion of lower symmetry was looked for, except any that an order of spins or orbitals brings, so the crystal may be unstable against one.", "Through its 2 S and 4 Br, Ta shares corners with 2 Ta (Ta–S–Ta 180°). That count leaves out K.", "The crystal's strongest bonds, judged by their lengths, formed layers before its relaxation, and now form a three-dimensional network. A bond that joins them, K–Br, has shortened from 4.98 to 3.92 Å.", "No moments survive from a start with parallel spins.", "The band gap is indirect, from a point near k = (1, 0.4, 0) to the zone-boundary point k = (1, 0, 0). The least direct gap lies at a point near k = (1, 0.38, 0). Here k is in the reciprocal axes of the conventional cell."], "on_the_method": {"known_error": "On compounds with a large volume per atom in our tests, it missed measured formation enthalpies by 0.06 eV per atom and volumes by 1.7% on average. Its competing phases and elements may have used any of our builds. Put on one zero, their energies agreed within 0.13 meV per atom in nine of ten, but about one magnetic run in fifty ended in another state."}}, "run_times": {"relaxation_and_ground_state": ["r²SCAN+rVV10 single point, 3 runs (7 atoms): from 10 s (36 k-points) to 12 s (36 k-points, spin-polarised) on 4 vCPUs, summing to 34 s.", "r²SCAN+rVV10 relaxation, 5 runs (7 atoms): from 6 s (36 k-points, 2 steps) to 42 s (200 k-points, 5 steps) on 4 vCPUs, summing to 1.8 min.", "r²SCAN+rVV10 single point with band energies, 3 runs (7 atoms, 50 k-points): from 10 s (bands at 15 k-points) to 40 s (bands at 106 k-points) on 4 vCPUs, summing to 62 s.", "r²SCAN+rVV10+SOC single point with band energies (7 atoms, 36 k-points, bands at 14 k-points): 15 s on 4 vCPUs (Intel Xeon 6975P-C).", "Together these used 14 vCPU-minutes."]}}